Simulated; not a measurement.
{"formula": "Sr2MgWO6", "space_group": "P2_1/c", "property": "refractive index and optical absorption", "method": {"name": "r²SCAN by independent particles, moved to HSE06's gap, without excitons, local fields, phonons or spin–orbit coupling", "program": "dft", "known_error": "In our tests on 54 crystals with direct gaps over 1.2 eV, it missed the refractive index measured below the gap by 3% on average, while Abbe numbers were about a quarter too high, and absorption near the edge was often only half the measured."}, "notes": ["If p, d or f levels of W form a band edge, spin–orbit coupling mixes them, which can brighten a weak or forbidden transition, though not one that parity forbids.", "The onsets share the error of HSE06's gap. In our tests on 35 oxides of early transition metals to which it gave over 4 eV, HSE06's gap was always wider than the measured one, mostly an edge of absorption, by 1.0 eV on average.", "The remaining notes are on the crystal's structure and ground state.", "In a wide-gap oxide of Ti, V, Nb, Ta, Mo or W, the gap in r²SCAN is typically 0 to 15% below the measured edge of absorption, by our tests."], "structure": {"cell": {"a": 5.612, "b": 5.587, "c": 9.68, "beta": 125.38}, "sites": [["Sr", "4e", 0.2519, 0.0081, 0.7498], ["Mg", "2a", 0, 0, 0], ["W", "2d", 0.5, 0, 0.5], ["O", "4e", 0.2122, 0.003, 0.2593], ["O", "4e", 0.2718, 0.7292, 0.0242], ["O", "4e", 0.2966, 0.246, 0.0244]], "relaxed_in": "r²SCAN", "starting_structure": "a calculated one from the Alexandria database"}, "values": {"refractive_index_at_long_wavelengths": 2.04, "electronic_permittivity": 4.17, "refractive_index_at_589_nm": 2.1, "birefringence_at_long_wavelengths": 0.007, "birefringence_at_589_nm": 0.007, "abbe_number": 27, "onset_of_direct_absorption_at_1_per_μm_eV": 4.73, "onset_above_band_gap_eV": 0.24, "onset_of_direct_absorption_at_10_per_μm_eV": 5.07, "direct_absorption_at_589_nm_per_μm": 0, "efficiency_of_an_ideal_solar_cell_0.5_μm_thick_by_direct_absorption_percent": 0.0}, "ground_state": {"method": "r²SCAN", "program": "dft", "energy_above_hull_meV_per_atom": 0, "magnetic_order": "none"}, "notes_on_the_results": {"notes": ["Every transition is moved up by 1.03 eV, which makes the least direct gap 4.50 eV, as in HSE06. That is also its band gap.", "The transition across r²SCAN's least direct gap, at Γ, is forbidden or nearly so: its Kane energy 2|p|²/m is under 0.01 eV. The first transition at that point whose mean Kane energy is 1 eV or more lies 0.54 eV higher.", "The polarisations' onsets lie close together: their spread, from where one reaches 1 per μm to where all do, is 0.03 eV.", "Up to 12 eV, the mean ε₂, smoothed by 0.1 eV, has peaks of 7.7 at 5.6 eV, 5.2 at 10.0 eV and 5.7 at 11.6 eV."]}, "run_times": {"this_property": ["HSE06 single point with band energies (20 atoms, 24 k-points, bands at 7 k-points): 19 s on 16 vCPUs (AMD EPYC).", "r²SCAN single point with independent-particle optics (20 atoms, 72 k-points, 36-point k-mesh for the optics, 166 bands, k·p interpolation between the k-points): 85 s on 4 vCPUs (AMD EPYC).", "r²SCAN single point with independent-particle optics (20 atoms, 72 k-points, 1 k-point for the optics, 61 empty bands): 30 s on 4 vCPUs (AMD EPYC).", "Together these used 13 vCPU-minutes."]}}